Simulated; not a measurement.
{"formula": "V4WAl", "space_group": "Cmmm", "property": "electric field gradients and quadrupole couplings", "method": {"name": "r²SCAN", "program": "dft", "known_error": "In our tests on 74 crystals, none a known magnet or with a U, 83 quadrupole couplings lay typically 10% from the measured ones, but small ones can be far off, and in four salts with nearly degenerate d orbitals Fe's Mössbauer splittings were mostly 1.6 to 3 times too large."}, "notes": ["The gradients are for atoms at rest. Vzz is the tensor's principal value of largest size. A coupling is the size of eQVzz/h, for the isotope's tabulated quadrupole moment Q (Stone, IAEA, INDC(NDS)-0833, 2021). A site's number counts its element's sites in the structure's order.", "Spin–orbit coupling is left out, which can move the gradients at and beside W. In our tests it moved some heavy elements' by next to nothing, and Bi's in Bi₂Se₃ by over half.", "We haven't compared a gradient at W with measurement, so the known error doesn't cover it.", "The gradients are those of the magnetic state, whose order, uneven filling of the orbitals or slight distortion can give a site a gradient or an asymmetry that the structure's symmetry forbids. Where it makes a site's atoms differ, the largest is given. An NQR line leaves out the hyperfine field of that order, which would split it."], "caution": "Some of these results are doubtful; see the notes after them.", "values": {"sites": {"V1": {"Vzz_1e21_V_per_m2": -1.84, "asymmetry": 0.49, "isotope": "51V", "quadrupole_coupling_size_MHz": 2.31, "highest_NQR_line_MHz": 0.483}, "V2": {"Vzz_1e21_V_per_m2": -3.3, "asymmetry": 0.59, "isotope": "51V", "quadrupole_coupling_size_MHz": 4.15, "highest_NQR_line_MHz": 0.857}, "W": {"Vzz_1e21_V_per_m2": -15.4, "asymmetry": 0.42}, "Al": {"Vzz_1e21_V_per_m2": -0.32, "asymmetry": 0.81, "Vzz_axis": "towards a neighbouring V", "isotope": "27Al", "quadrupole_coupling_size_MHz": 1.13, "highest_NQR_line_MHz": 0.307}}}, "structure": {"cell": {"a": 4.294, "b": 9.068, "c": 4.335}, "sites": [["V", "4i", 0, 0.3291, 0], ["V", "4j", 0, 0.1754, 0.5], ["W", "2a", 0, 0, 0], ["Al", "2c", 0.5, 0, 0.5]], "relaxed_in": "r²SCAN", "starting_structure": "a calculated one from the Alexandria database"}, "ground_state": {"method": "r²SCAN", "program": "dft", "energy_above_hull_meV_per_atom": 93, "magnetic_order": "antiferromagnetic", "kind_of_order_is_decided_in_this_method": false}, "notes_on_the_results": {"notes": ["By Löwdin's projections, Al's p orbital along the axis of Vzz holds 0.94 electrons, and the two across it 0.93 each on average. These counts move charge from anions to cations, so they compare only between sites with like neighbours, and to about 0.03 electron. In our tests an imbalance of under 0.2 electron followed the gradient poorly.", "At V1, V2 and W, a coarser mesh of k-points may change the gradient by up to a quarter, or by 0.04 × 10²¹ V/m² where it is small.", "Where the asymmetry is near 1, Vzz's sign and axis say little.", "The remaining notes are on the crystal's structure and ground state.", "The magnetic order is undecided, since the lowest states are too close to rank with confidence. DFT often gives a metal weak moments that the real one lacks, so this one's may not be real.", "In its magnetic order, a distortion strains the crystal by up to 0.3% and shifts atoms by up to 0.02 Å, which is averaged out in the structure that is given."]}, "run_times": {"this_property": ["r²SCAN single point with electric field gradients, 2 runs (12 atoms, spin-polarised): 50 s (540 k-points) and 93 s (1,144 k-points) on 16 vCPUs (AMD EPYC).", "r²SCAN single point (12 atoms, 576 k-points, spin-polarised): 56 s on 16 vCPUs (AMD EPYC).", "Together these used 53 vCPU-minutes."]}}